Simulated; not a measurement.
{"formula": "MgO", "crystal": "MgO", "space_group": "Fm-3m", "property": "how much a point defect lowers the lattice thermal conductivity", "of": {"defect": "N between the atoms", "charge": -1, "unpaired_electrons": 0, "masses_amu": {"N": 14.0}, "1e20_per_cm3_as_percent_of_the_atoms": 0.092}, "series": ["Defects between the atoms in MgO, at a charge of −1, as scatterers of heat", "N between the atoms in MgO, at each charge, as a scatterer of heat", "N between the atoms in different crystals, at a charge of −1, as a scatterer of heat"], "method": {"programs": "VASP 6.6.1 for the forces, phono3py 4.13 for three-phonon scattering and the Boltzmann equation, FourPhonon 1.3 for four-phonon scattering, and our own scripts for the sum over the three lowest branches, isotope scattering (by Tamura's formula), relaxations, force constants and T-matrix", "steps": ["The defect's spin and starting structure were taken from a separate search of ours in VASP, among several structures. By that search's energies in r²SCAN, set against HSE06's band edges, this is its stable charge for Fermi levels from 3.94 to 5.8 eV above the valence-band top, in a gap of 6.54 eV.", "It was relaxed in r²SCAN in supercells of 64 and 216 sites, and from r²SCAN's structure in HSE06 and in PBEsol in 64, each at that method's own lattice constants, in a uniform background charge. Since one k-point can distort a defect in the small supercell, r²SCAN relaxed it there with 4 symmetric ones, and the force that one alone then leaves was taken out of the other two methods' relaxations. Its distances and stretching constants are given for the large supercell in r²SCAN, and for the small one in the other two.", "In each of those, force constants were calculated for the guest and its first neighbours, and for any far-moved or spin-bearing atoms and their neighbours, by moves of ±0.02 Å, with symmetry used for equivalent atoms. In r²SCAN's small supercell that was done for the nearest 18 atoms, out to about the second neighbours, and every method takes the outer ones' part from there. HSE06 and PBEsol take the change from the small supercell to the large one from r²SCAN. Further out, to about 8 Å, the change in the force constants comes from the defect's strain and the pure crystal's third-order constants.", "Each phonon's rate of scattering is the T-matrix's, which holds to all orders for one defect in an endless crystal (after Mingo and others, 2010). It's averaged over the defect's orientations, multiplied by the concentration, and added to the phonon's other rates. A rate that is given for a frequency is a weighted mean over the phonons within about 12% of it, each scaled to it as the fourth power (or within about 20% and as the square, for the pure crystal's). So near a sharp resonance it can be far from the rate at that very frequency. Mass and bonds interfere, so their separate parts don't add up to the whole. A resonance here is a frequency at which one scattering channel's phase shift rises through an odd multiple of π/2, where that channel scatters as strongly as it can. It may be sharp or very broad, and is counted only if the shift goes on by at least 0.1π before it falls back. The shifts are found with the crystal's spectrum smoothed over about 0.2% of its highest frequency, so a resonance that needs a sharper feature of that spectrum, such as a flat band's edge, isn't counted. In 200 tests on coarser grids of frequencies and wavevectors, 96% gave the same result within 3%. In the others the lowest resonance moved by up to 60%, or was found on only one grid.", "The pure crystal was relaxed in each method, at 0 K and with no thermal expansion. HSE06's was relaxed in r²SCAN with the hybrid's change in the forces and stress added, as found in a supercell of 64 atoms.", "Its harmonic force constants come from moving each atom by ±0.02 Å, in r²SCAN in a supercell of 216 atoms. HSE06's and PBEsol's are those, plus the method's own difference from r²SCAN in 64 atoms. Each supercell has one k-point, away from Γ, and a cutoff of 420 eV. The dipoles' long-range part has VASP's Born charges in PBEsol, and the electronic permittivity in r²SCAN from our DFT code. It's multiplied by 1.01 in HSE06 and 0.92 in PBEsol, as fitted to their distant force constants.", "Its third- and fourth-order constants were fitted to the forces in small, randomly shaken supercells, in r²SCAN and in PBEsol. HSE06 has no fit of its own. It takes r²SCAN's, with the third order multiplied by 0.98, the ratio of the two methods' cubic forces in one shaken supercell.", "The conductivity is the lattice's alone, with three-phonon, four-phonon and natural isotope scattering, and is a mean over directions unless one is named. Relaxation times were summed over a mesh of 29,791 wavevectors, except in the three lowest branches, which our own script summed over 6,000 distinct ones that crowd towards Γ. There the three- and four-phonon rates are interpolated, with the three-phonon ones near Γ calculated on meshes two and four times as fine. For longer waves than were calculated, both are taken to fall as the square of the frequency. What the full solution of the Boltzmann equation adds to the relaxation times' result was taken from a mesh of 9,261 wavevectors, and the tunnelling between branches was added."], "known_error": "This method missed our pass mark against measurements at 300 K. For 11 impurities that give few free carriers, r²SCAN's added thermal resistivity is typically off by a factor of 1.6, either way, where the mark was 1.5. The worst three are off by 2.5 to 3, and the conductivity itself typically by 22%. Of 21 pairs of their samples that differ clearly, 15 are in the right order. A twelfth impurity gave no result. No oxide or interstitial is in that check. It's much worse for dopants that give free carriers. For five in Si, 3C-SiC and GaN, the measured added resistivity is typically four times r²SCAN's, and can be far more, probably because the carriers' own scattering is left out. So these values aren't those of a crystal with that many free carriers. The change in the force constants is cut off beyond the nearest atoms, in every method alike. Against r²SCAN's own forces for a frozen sound wave, on ten dopants, that put the bonds' part of the scattering off by about 10% in the middle of the acoustic band, and by a typical factor of 1.5 (2.7 at worst) at the lowest frequencies tested, either way. Against published calculations of 12 defects, r²SCAN's added resistivity is within 40% for nine. For three shallow dopants it's about two to four times smaller than theirs, which we haven't explained."}, "results": {"r²SCAN": {"mean_conductivity_at_300_K_without_free_carriers_W_per_m_K": {"pure": 50.4, "1e17 per cm³": 50.3, "1e18 per cm³": 49.9, "1e19 per cm³": 46.8, "1e20 per cm³": 32.5, "1e21 per cm³": 11.1}, "defects_per_cm3_that_lower_it_by": {"a tenth": 1.5e+19, "half": 2e+20}, "with_1e20_defects_per_cm3": {"fall_at_300_K_percent": 36, "added_thermal_resistivity_at_300_K_m_K_per_kW": 11, "conductivity_at_300_K_with_part_of_the_scattering_W_per_m_K": {"the change of the bonds alone, as if the guest had no mass": 32.6}, "other_conductivities_W_per_m_K": {"at 200 K": {"pure": 81.8, "with_defects": 41.8}, "at 400 K": {"pure": 36.0, "with_defects": 26.0}, "at 600 K": {"pure": 22.3, "with_defects": 18.0}, "with boundaries that limit free paths to 20 nm, at 300 K": {"pure": 19.7, "with_defects": 15.4}, "with boundaries that limit free paths to 100 nm, at 300 K": {"pure": 32.9, "with_defects": 22.9}, "with boundaries that limit free paths to 1000 nm, at 300 K": {"pure": 44.2, "with_defects": 28.4}}, "below_which_half_of_the_heat_is_carried_by_relaxation_times_at_300_K": {"frequency_THz": {"pure": 6.9}, "free_path_nm": {"pure": 33}}, "mean_scattering_rates_of_phonons_at_300_K_per_ns": {"2 THz": {"by_the_defects": 15, "by_their_bonds_alone": 13, "in_the_pure_crystal": 55}, "3 THz": {"by_the_defects": 260, "by_their_bonds_alone": 290, "in_the_pure_crystal": 140}, "4 THz": {"by_the_defects": 140, "by_their_bonds_alone": 130, "in_the_pure_crystal": 300}, "6 THz": {"by_the_defects": 150, "by_their_bonds_alone": 140, "in_the_pure_crystal": 330}, "8 THz": {"by_the_defects": 200, "by_their_bonds_alone": 200, "in_the_pure_crystal": 370}, "12 THz": {"by_the_defects": 220, "by_their_bonds_alone": 220, "in_the_pure_crystal": 540}}}, "lowest_resonance": {"frequency_THz": 2.8}, "the_guest's_neighbours": [{"to": "1 O", "distance_Å": 1.46, "stretching_constant_eV_per_Å2": 27.3}, {"to": "2 Mg", "distance_Å": 1.9, "stretching_constant_eV_per_Å2": 13.3}, {"to": "2 Mg", "distance_Å": 2.05, "stretching_constant_eV_per_Å2": 5.7}], "principal_stiffnesses_against_moving_that_atom_alone_eV_per_Å2": {"N": [14.1, 23.2, 38.2]}}, "HSE06": {"mean_conductivity_at_300_K_without_free_carriers_W_per_m_K": {"pure": 51.2, "1e17 per cm³": 51.2, "1e18 per cm³": 51.0, "1e19 per cm³": 48.8, "1e20 per cm³": 36.4, "1e21 per cm³": 14.9}, "defects_per_cm3_that_lower_it_by": {"a tenth": 2.4e+19, "half": 3e+20}, "with_1e20_defects_per_cm3": {"fall_at_300_K_percent": 29, "added_thermal_resistivity_at_300_K_m_K_per_kW": 7.9, "conductivity_at_300_K_with_part_of_the_scattering_W_per_m_K": {"the change of the bonds alone, as if the guest had no mass": 36.6}, "other_conductivities_W_per_m_K": {"at 200 K": {"pure": 83.3, "with_defects": 50.3}, "at 400 K": {"pure": 36.7, "with_defects": 28.5}, "at 600 K": {"pure": 22.6, "with_defects": 19.3}, "with boundaries that limit free paths to 20 nm, at 300 K": {"pure": 19.8, "with_defects": 15.6}, "with boundaries that limit free paths to 100 nm, at 300 K": {"pure": 33.2, "with_defects": 23.6}, "with boundaries that limit free paths to 1000 nm, at 300 K": {"pure": 44.8, "with_defects": 31.0}}, "below_which_half_of_the_heat_is_carried_by_relaxation_times_at_300_K": {"frequency_THz": {"pure": 6.8}, "free_path_nm": {"pure": 34}}, "mean_scattering_rates_of_phonons_at_300_K_per_ns": {"2 THz": {"by_the_defects": 7.0, "by_their_bonds_alone": 6.7, "in_the_pure_crystal": 53}, "3 THz": {"by_the_defects": 42, "by_their_bonds_alone": 38, "in_the_pure_crystal": 130}, "4 THz": {"by_the_defects": 100, "by_their_bonds_alone": 95, "in_the_pure_crystal": 290}, "6 THz": {"by_the_defects": 190, "by_their_bonds_alone": 200, "in_the_pure_crystal": 330}, "8 THz": {"by_the_defects": 190, "by_their_bonds_alone": 190, "in_the_pure_crystal": 370}, "12 THz": {"by_the_defects": 220, "by_their_bonds_alone": 220, "in_the_pure_crystal": 540}}}, "lowest_resonance": {"frequency_THz": 5.3}, "the_guest's_neighbours": [{"to": "1 O", "distance_Å": 1.44, "stretching_constant_eV_per_Å2": 31.7}, {"to": "2 Mg", "distance_Å": 1.9, "stretching_constant_eV_per_Å2": 13.1}, {"to": "1 Mg"}, {"to": "1 Mg", "stretching_constant_eV_per_Å2": 0.9}], "principal_stiffnesses_against_moving_that_atom_alone_eV_per_Å2": {"N": [14.2, 22.2, 39.8]}}, "PBEsol": {"mean_conductivity_at_300_K_without_free_carriers_W_per_m_K": {"pure": 50.5, "1e17 per cm³": 50.4, "1e18 per cm³": 49.7, "1e19 per cm³": 46.1, "1e20 per cm³": 31.3, "1e21 per cm³": 9.79}, "defects_per_cm3_that_lower_it_by": {"a tenth": 1.2e+19, "half": 1.8e+20}, "with_1e20_defects_per_cm3": {"fall_at_300_K_percent": 38, "added_thermal_resistivity_at_300_K_m_K_per_kW": 12, "conductivity_at_300_K_with_part_of_the_scattering_W_per_m_K": {"the change of the bonds alone, as if the guest had no mass": 31.3}, "other_conductivities_W_per_m_K": {"at 200 K": {"pure": 81.1, "with_defects": 39.2}, "at 400 K": {"pure": 36.2, "with_defects": 25.3}, "at 600 K": {"pure": 22.3, "with_defects": 17.6}, "with boundaries that limit free paths to 20 nm, at 300 K": {"pure": 20.0, "with_defects": 15.6}, "with boundaries that limit free paths to 100 nm, at 300 K": {"pure": 33.5, "with_defects": 23.3}, "with boundaries that limit free paths to 1000 nm, at 300 K": {"pure": 44.8, "with_defects": 28.5}}, "below_which_half_of_the_heat_is_carried_by_relaxation_times_at_300_K": {"frequency_THz": {"pure": 6.9}, "free_path_nm": {"pure": 30}}, "mean_scattering_rates_of_phonons_at_300_K_per_ns": {"2 THz": {"by_the_defects": 74, "by_their_bonds_alone": 150, "in_the_pure_crystal": 55}, "3 THz": {"by_the_defects": 47, "by_their_bonds_alone": 46, "in_the_pure_crystal": 150}, "4 THz": {"by_the_defects": 100, "by_their_bonds_alone": 93, "in_the_pure_crystal": 290}, "6 THz": {"by_the_defects": 150, "by_their_bonds_alone": 140, "in_the_pure_crystal": 310}, "8 THz": {"by_the_defects": 170, "by_their_bonds_alone": 180, "in_the_pure_crystal": 350}, "12 THz": {"by_the_defects": 220, "by_their_bonds_alone": 220, "in_the_pure_crystal": 550}}}, "lowest_resonance": {"frequency_THz": 1.7}, "the_guest's_neighbours": [{"to": "1 O", "distance_Å": 1.45, "stretching_constant_eV_per_Å2": 28.0}, {"to": "2 Mg", "distance_Å": 1.91, "stretching_constant_eV_per_Å2": 12.7}, {"to": "1 Mg"}, {"to": "1 Mg"}], "principal_stiffnesses_against_moving_that_atom_alone_eV_per_Å2": {"N": [13.0, 21.8, 36.5]}}}, "structure": {"host": {"cell_in_Å": {"r²SCAN": {"a": 4.193}, "HSE06": {"a": 4.197}, "PBEsol": {"a": 4.208}}, "sites_in_r²SCAN": [["Mg", "4a", 0.0, 0.0, 0.0], ["O", "4b", 0.5, 0.5, 0.5]], "starting_structure": "a measured one from the Crystallography Open Database"}, "the_guest's_place_in_r²SCAN_as_fractions_of_the_cell": [0.904, 0.001, 0.596], "nearby_atoms_in_r²SCAN_in_Å_from_the_guest_with_x_along_a_and_y_in_the_plane_of_a_and_b": [["N", 0.0, 0.0, 0.0], ["O", 1.04, -0.01, -1.04], ["Mg", 0.41, 0.0, 1.86], ["Mg", -1.86, 0.0, -0.41], ["Mg", 0.39, 1.98, -0.39], ["Mg", 0.39, -1.98, -0.39], ["O", -1.8, 0.0, 1.8], ["Mg", 2.72, 0.0, -0.33], ["Mg", 0.33, 0.0, -2.72], ["O", 0.41, 2.15, 1.78], ["O", -1.78, 2.15, -0.41], ["O", 0.42, -2.16, 1.78], ["O", -1.78, -2.16, -0.42], ["O", 2.55, 0.0, 1.73], ["O", -1.73, 0.0, -2.55], ["Mg", -1.68, 2.07, 1.68], ["Mg", -1.68, -2.08, 1.68]]}, "notes": {"on all the methods": ["These values are for this defect alone, spread at random, with no clusters or precipitates. The higher concentrations may be far more than the crystal can dissolve.", "A charged defect comes with free carriers or with other defects that balance its charge, and their own scattering is left out, as is any heat that carriers conduct. For a shallow dopant, the free carriers can scatter more than the dopant does.", "The charge's pull on the ions is included only within the supercell. In 16 tests in r²SCAN, carrying it on to 11 Å by Coulomb's law typically raised the added resistivity by about 10% (from −4 to +21%), so it's probably a little low here, unless other charges screen that pull. The rates at the lowest frequencies typically rose by half, and at most nearly threefold, while some others fell. In 56 more tests it moved the lowest resonance by over 10% in about a tenth, and at most by a factor of two.", "Spin–orbit coupling is left out.", "In r²SCAN, the added resistivity at 1e20 per cm³ changes by 0.75% without the finest mesh of wavevectors, by relaxation times, and by 2.6% if the second neighbours' own force constants come from the strain alone.", "The pure crystal's own force constants and scattering rates were calculated once beforehand, in 138 core-hours, which the runs below leave out.", "VASP prints its BRMIX warning once in a charged cell's first, rough run, since that starts from neutral atoms' density. That one is harmless."], "on r²SCAN": ["An atom beside the defect is held so loosely that it would move by 0.17 Å (root mean square) along its softest direction at 300 K, against 0.06 Å in the pure crystal. Harmonic force constants describe that poorly, so these values are rough."], "on PBEsol": ["An atom beside the defect is held so loosely that it would move by 0.28 Å (root mean square) along its softest direction at 300 K, against 0.06 Å in the pure crystal. Harmonic force constants describe that poorly, so these values are rough."]}, "run_times": ["r²SCAN relaxation in VASP, 3 runs (65 to 217 atoms): 558 to 1,672 s each on 32 vCPUs (AMD EPYC, Intel Xeon).", "r²SCAN relaxation in VASP (65 atoms): 44 s on 16 vCPUs (AMD EPYC).", "r²SCAN force constants in VASP (65 atoms): 1,799 s on 16 vCPUs (AMD EPYC).", "the change in the force constants, and the supercell's stability, 4 runs: 2 s each on 4 vCPUs (AMD EPYC, Intel Xeon).", "r²SCAN force constants in VASP, 3 runs (217 atoms): 1,542 to 2,338 s each on 32 vCPUs (AMD EPYC, Intel Xeon).", "the T-matrix, and the Boltzmann equation in phono3py, 3 runs: 251 to 299 s each on 16 vCPUs (AMD EPYC, Intel Xeon).", "the scattering's phase shifts, for any resonances, 3 runs: 59 to 80 s each on 16 vCPUs (AMD EPYC).", "HSE06 relaxation in VASP (65 atoms): 692 s on 16 vCPUs (AMD EPYC).", "HSE06 force constants in VASP (65 atoms): 2,101 s on 16 vCPUs (AMD EPYC).", "PBEsol relaxation in VASP (65 atoms): 69 s on 16 vCPUs (AMD EPYC).", "PBEsol force constants in VASP (65 atoms): 431 s on 16 vCPUs (AMD EPYC)."]}